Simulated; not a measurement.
{"formula": "CdZnSeS", "space_group": "P3m1", "property": "effective masses", "method": {"name": "r²SCAN without spin–orbit coupling or phonons, as the bare bands' conductivity masses, averaged over each edge's carriers at 300 K", "program": "The DFT code and BoltzTraP2 26.3.1", "known_error": "In our tests against HSE06 with spin–orbit coupling, r²SCAN's mean masses were 8% off for the electrons of 12 semiconductors and 13% off for the holes of nine, which were mostly too light."}, "notes": ["A carrier's mass is the harmonic mean over directions.", "The distance to the next band is the least at one k-point, among the states within 0.1 eV of the edge.", "Spin–orbit coupling splits a degenerate valence top, and can make the holes' density-of-states mass lighter.", "The remaining notes are on the crystal's structure and ground state.", "The gap in r²SCAN is typically 20 to 30% too narrow, by our tests."], "values": {"electron_mass_mₑ": 0.15, "electron_masses_by_direction_mₑ": {"in the ab plane": 0.16, "along c": 0.14}, "electron_density_of_states_mass_mₑ": 0.15, "effective_density_of_conduction_states_at_300_K_per_cm3": 1.4e+18, "conduction_bottom_at": "Γ", "distance_to_the_next_conduction_band_eV": 1.27, "hole_mass_mₑ": 1.0, "hole_masses_by_direction_mₑ": {"in the ab plane": 0.88, "along c": 1.6}, "hole_density_of_states_mass_mₑ": 1.7, "effective_density_of_valence_states_at_300_K_per_cm3": 5.4e+19, "valence_top_at": "Γ", "distance_to_the_next_valence_band_eV": 0.0}, "structure": {"cell": {"a": 4.074, "c": 6.691}, "sites": [["Cd", "1a", 0, 0, 0], ["Zn", "1b", "1/3", "2/3", 0.4852], ["Se", "1a", 0, 0, 0.6043], ["S", "1b", "1/3", "2/3", 0.1374]], "relaxed_in": "r²SCAN", "starting_structure": "a calculated one from the Open Quantum Materials Database"}, "ground_state": {"method": "r²SCAN", "program": "dft", "energy_above_hull_meV_per_atom": 41, "magnetic_order": "none"}, "notes_on_the_results": {"notes": ["Two bands meet at the valence top."]}, "run_times": {"this_property": ["r²SCAN single point with band energies, 6 runs (4 atoms, 144 k-points): from 6 s (bands at 83 k-points) to 13 s (bands at 320 k-points) on 4 vCPUs, summing to 62 s.", "BoltzTraP2, band interpolation and Boltzmann transport (4 atoms, 4 bands, 299 irreducible k-points): 24 s on 4 vCPUs (Intel Xeon).", "Together these used 5.7 vCPU-minutes."]}}